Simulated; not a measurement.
{"formula": "CsK2InP2", "space_group": "Ibam", "property": "refractive index and optical absorption", "method": {"name": "r²SCAN+rVV10 by independent particles, moved to HSE06's gap, without excitons, local fields, phonons or spin–orbit coupling", "program": "dft", "known_error": "In our tests on 54 crystals with direct gaps over 1.2 eV, it missed the refractive index measured below the gap by 3% on average, while Abbe numbers were about a quarter too high, and absorption near the edge was often only half the measured."}, "notes": ["The onsets share the error of HSE06's gap. In our tests on 150 semiconductors to which it gave 1 to 4 eV, HSE06 missed the measured gap by 0.3 eV on average, and was up to about 1 eV too narrow in ionic ones."], "caution": "The crystal's structure or ground state is in some doubt; see the notes after the results.", "values": {"refractive_index_at_long_wavelengths": 2.52, "electronic_permittivity": 6.33, "refractive_index_at_589_nm": 2.92, "refractive_index_at_589_nm_by_polarisation": {"along a": 2.92, "along b": 2.83, "along c": 3.01}, "birefringence_at_long_wavelengths": 0.136, "birefringence_at_589_nm": 0.183, "abbe_number": null, "onset_of_direct_absorption_at_1_per_μm_eV": 1.53, "onset_above_band_gap_eV": 0.13, "onset_of_direct_absorption_at_10_per_μm_eV": 2.33, "direct_absorption_at_589_nm_per_μm": 7.2, "efficiency_of_an_ideal_solar_cell_0.5_μm_thick_by_direct_absorption_percent": 28.3}, "structure": {"cell": {"a": 8.453, "b": 13.748, "c": 6.973}, "sites": [["Cs", "4a", 0, 0, 0.25], ["K", "8j", 0.1828, 0.3156, 0], ["In", "4b", 0.5, 0, 0.25], ["P", "8j", 0.1719, 0.5981, 0]], "relaxed_in": "r²SCAN+rVV10", "starting_structure": "a calculated one from the Open Quantum Materials Database"}, "ground_state": {"method": "r²SCAN+rVV10", "program": "dft", "energy_above_hull_meV_per_atom": 54, "magnetic_order": "none"}, "notes_on_the_results": {"notes": ["Every transition is moved up by 0.41 eV, which makes the least direct gap 1.40 eV, as in HSE06. That is also its band gap.", "The transition across r²SCAN+rVV10's least direct gap, at Γ, is forbidden or nearly so: its Kane energy 2|p|²/m is under 0.01 eV. The first transition at that point whose mean Kane energy is 1 eV or more lies 0.10 eV higher.", "Some polarisation reaches 1 per μm at 1.51 eV, and at 1.76 eV all of them do, a spread of 0.25 eV. By axis, it is first reached at 1.51 eV along a, 1.52 eV along b and 1.76 eV along c.", "Up to 8 eV, the mean ε₂, smoothed by 0.1 eV, has peaks of 8.9 at 4.3 eV and 5.8 at 5.8 eV.", "Light of 589 nm lies above the direct gap, so the index there is the real part of a complex one, which we haven't tested and which can change fast with the wavelength. The mean index doesn't rise from 656 nm to 486, where it is 2.90 and 2.85, so it has no Abbe number.", "Sunlight (AM1.5G) offers 32.9 mA/cm² above the band gap of 1.40 eV, of which a film 500 nm thick on a mirror, with no reflection at its front, absorbs 27.9. With only the radiative loss of a perfect absorber with that gap, a film's efficiency would be 28.3%.", "The remaining notes are on the crystal's structure and ground state.", "At its size, the gap in r²SCAN+rVV10 is typically 20 to 40% too narrow, by our tests, and can be under half the real one."]}, "run_times": {"this_property": ["HSE06 single point with band energies (12 atoms, 48 k-points, bands at 3 k-points): 48 s on 16 vCPUs (Intel Xeon).", "r²SCAN+rVV10 single point with independent-particle optics (12 atoms, 75 k-points, 120 bands, k·p interpolation between the k-points): 39 s on 4 vCPUs (AMD EPYC).", "r²SCAN+rVV10 single point with independent-particle optics (12 atoms, 75 k-points, 1 k-point for the optics, 21 empty bands): 21 s on 4 vCPUs (AMD EPYC).", "Together these used 17 vCPU-minutes."]}}